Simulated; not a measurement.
{"formula": "C4H4O4", "space_group": "Pc", "property": "refractive index and optical absorption", "method": {"name": "r²SCAN+rVV10 by independent particles, moved to HSE06's gap, without excitons, local fields, phonons or spin–orbit coupling", "program": "dft", "known_error": "In our tests on three crystals of molecules or rare-gas atoms the refractive index was 6 to 9% too high, partly because their relaxed cells are denser than the measured ones."}, "notes": ["Local fields, which are strong in a molecule or a molecular ion, would lower the index most along its bonds, and can halve the birefringence, though they hardly changed a carbonate's.", "The onsets rest on HSE06's gap, which is too narrow in such crystals, and leave out excitons, which lower a real edge and so take back much of that error, or reverse it. In our two tests, that gap lay 0.3 and 0.4 eV above the measured edge of absorption.", "Coordinates of k are in the reciprocal axes of the conventional cell.", "The remaining notes are on the crystal's structure and ground state.", "In a crystal of molecules, the gap in r²SCAN+rVV10 was typically 35 to 45% narrower than by G₀W₀ in our tests."], "structure": {"cell": {"a": 3.523, "b": 7.389, "c": 8.367, "beta": 99.68}, "sites": [["C", "2a", 0, 0.0276, 0], ["C", "2a", 0.0904, 0.3648, 0.0477], ["C", "2a", 0.1579, 0.1909, 0.0888], ["C", "2a", 0.8434, 0.4484, 0.906], ["H", "2a", 0.0116, 0.231, 0.5074], ["H", "2a", 0.2376, 0.4655, 0.1301], ["H", "2a", 0.3534, 0.1634, 0.201], ["H", "2a", 0.6974, 0.2139, 0.8119], ["O", "2a", 0.1319, 0.1222, 0.5711], ["O", "2a", 0.6625, 0.35, 0.7875], ["O", "2a", 0.7658, 0.0291, 0.8719], ["O", "2a", 0.8057, 0.3857, 0.3991]], "relaxed_in": "r²SCAN+rVV10", "starting_structure": "a measured one from the Crystallography Open Database"}, "values": {"refractive_index_at_long_wavelengths": 1.69, "electronic_permittivity": 2.86, "refractive_index_at_589_nm": 1.72, "refractive_index_at_589_nm_by_polarisation": {"at 32° from a": 1.44, "at 41° from c": 1.71, "along b": 1.98}, "birefringence_at_long_wavelengths": 0.483, "birefringence_at_589_nm": 0.536, "abbe_number": 28, "onset_of_direct_absorption_at_1_per_μm_eV": 4.72, "onset_above_band_gap_eV": 0.39, "onset_of_direct_absorption_at_10_per_μm_eV": 5.02, "direct_absorption_at_589_nm_per_μm": 0, "efficiency_of_an_ideal_solar_cell_0.5_μm_thick_by_direct_absorption_percent": 0.0}, "ground_state": {"method": "r²SCAN+rVV10", "program": "dft", "energy_above_hull_meV_per_atom": 174, "magnetic_order": "none"}, "notes_on_the_results": {"notes": ["Every transition is moved up by 1.30 eV, which makes the least direct gap 4.58 eV, as in HSE06. The band gap in HSE06 is 4.33 eV, and without phonons nothing is absorbed between the two.", "The transition across r²SCAN+rVV10's least direct gap, at the zone-boundary point k = (0.5, 0, 0), is weak: its Kane energy 2|p|²/m is 0.01 eV, as a mean over polarisations. No transition at that point up to 3.0 eV higher has a mean Kane energy of 1 eV.", "Some polarisation reaches 1 per μm at 4.66 eV, and at 5.07 eV all of them do, a spread of 0.42 eV. The first polarisation lies along b and the last along a, 90° apart.", "Up to 12 eV, the mean ε₂, smoothed by 0.1 eV, has peaks of 4.3 at 5.6 eV, 2.3 at 9.0 eV and 1.7 at 11.2 eV.", "The remaining notes are on the crystal's structure and ground state.", "Its volume ends 7% smaller than in the measured structure from which it began. The calculation leaves out thermal and zero-point expansion."]}, "run_times": {"this_property": ["HSE06 single point with band energies (24 atoms, 36 k-points, bands at 8 k-points): 19 s on 16 vCPUs (AMD EPYC).", "r²SCAN+rVV10 single point with independent-particle optics (24 atoms, 84 k-points, 42-point k-mesh for the optics, 99 bands, k·p interpolation between the k-points): 19 s on 16 vCPUs (AMD EPYC).", "r²SCAN+rVV10 single point with independent-particle optics (24 atoms, 84 k-points, 1 k-point for the optics, 34 empty bands): 12 s on 16 vCPUs (AMD EPYC).", "Together these used 13 vCPU-minutes."]}}